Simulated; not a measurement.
{"formula": "Li2Ti6O13", "space_group": "C2/m", "property": "point defect", "of": {"defect": "Mg on Li's site"}, "method": {"name": "HSE06 supercell at one k-point, with the atoms held where r²SCAN left them after a search in PBEsol, and corrected for its size", "program": "VASP 6.6.1, with our DFT code for the band gap and the permittivities, and pydefect 0.10.1 for the correction"}, "notes": ["Charges from +1 to −1 were calculated, in a supercell of 63 atoms whose images lie 9.5 Å apart. There, at one mean-value k-point, away from Γ, VASP relaxed ten defect structures with PBEsol, and then, with r²SCAN, the best at each charge that the defect held. A relaxation stops, often at its first step in the second functional, once it is predicted to gain under 4 meV more in the first or 8 meV in the second, and that gain is counted. One that runs out of steps may have up to 50 meV left. The size correction (after Kumagai and Oba) uses a static permittivity of 15 to 43 by axis.", "Only the nearest neighbours are listed, so longer bonds may be left out.", "In such a compound of Ti, HSE06's gap may be too wide as well as too narrow, and the levels' depths err with it.", "The remaining notes are on the crystal's structure and ground state.", "In a wide-gap oxide of Ti, V, Nb, Ta, Mo or W, the gap in r²SCAN is typically 0 to 15% below the measured edge of absorption, by our tests."], "caution": "Some of these results are doubtful; see the notes after them.", "values": {"host_band_gap_eV": 4.63, "stable_charges": null, "transition_levels": [{"charges": "+1/0", "above_valence_band_eV": null, "below_conduction_band_eV": null}]}, "structure": {"cell": {"a": 15.377, "b": 3.743, "c": 9.163, "beta": 99.5}, "sites": [["Li", "4i", 0.049, 0, 0.7527], ["Ti", "4i", 0.115, 0, 0.0939], ["Ti", "4i", 0.167, 0, 0.4354], ["Ti", "4i", 0.2295, 0, 0.7711], ["O", "2a", 0, 0, 0], ["O", "4i", 0.0736, 0, 0.2879], ["O", "4i", 0.1292, 0, 0.6129], ["O", "4i", 0.1584, 0, 0.9049], ["O", "4i", 0.2389, 0, 0.2432], ["O", "4i", 0.2958, 0, 0.5725], ["O", "4i", 0.3531, 0, 0.8878]], "relaxed_in": "r²SCAN", "starting_structure": "a measured one from the Crystallography Open Database"}, "ground_state": {"method": "r²SCAN", "program": "our DFT code", "energy_above_hull_meV_per_atom": 27, "magnetic_order": "none"}, "notes_on_the_results": {"notes": ["VASP then ran HSE06 on two of the defect's structures and on the perfect cell, with the atoms held. Those are the states that were stable in r²SCAN or might become so, and the hybrid hasn't tested any other charge. The valence-band top is the perfect cell's highest level, moved by r²SCAN's step from its k-point to the true top, and the gap of 4.6 eV is HSE06's by our DFT code.", "The study in r²SCAN has these doubts. An electron traps itself beside it by 0.53 eV, and in the perfect crystal by 0.43 eV, so the defect hardly binds it, and the energy and levels at a charge of 0 aren't counted. The hybrid ran only on its structures, so a level beside a charge of 0 isn't settled here either.", "As the Fermi level rises through the gap, the defect's charge seems to go from +1 to 0. (+1/0) isn't settled, and came out 4.14 eV above the valence-band top and 0.49 eV below the conduction-band bottom. No negative state was found to be stable in the gap (but no starting structure put a second electron into the first one's distortion).", "Counting from the valence-band top, the study from r²SCAN's energies, in the same gap, has (+1/0) at 4.10 eV. That study's energy at a charge of 0 isn't plain r²SCAN's, whose self-interaction tends to spread a carrier. The trapped electron's energy is taken from its orbital, as calculated in the same structure without that carrier. Not all of that study's levels are settled.", "At a charge of +1, it has 4 O at 1.89 to 2.12 Å, where Li had 3 O at 1.86 to 2.00 Å. At a charge of 0, with one unpaired electron and 55% of the atoms' spin on one Ti, it has 4 O at 1.89 to 2.14 Å, where Li had 3 O at 1.86 to 2.00 Å.", "At a charge of 0, HSE06 leaves a force of 1.1 eV/Å, net of any in the perfect cell, on an atom, so that state might gain up to some tenths of an eV by relaxing. With self-interaction taken out, the study in r²SCAN traps an electron 0.53 eV from the conduction-band bottom, at a charge of 0. Methods can differ by half an eV or more on such a carrier, even on one structure.", "At a charge of −1 the extra electrons spread widely from each of the search's usual starting structures that settled in PBEsol, whose conduction band lies too low. So four distorted starting structures were relaxed again at a k-point where that band lies 0.06 eV higher. None gave a settled structure with those electrons localised in the gap. A DX centre isn't ruled out."], "on_the_method": {"known_error": "Twenty donors' levels were 0.13 eV from measured ones on average, but the eight deeper than 0.1 eV were 0.3 off and the worst 1.2."}}, "run_times": {"this_property": ["Our DFT code, r²SCAN single point (21 atoms, 36 k-points): 12 s on 4 vCPUs (Intel Xeon).", "Our DFT code, HSE06 single point with band energies (21 atoms, 25 k-points, bands at 5 k-points): 92 s on 16 vCPUs (Intel Xeon).", "Our DFT code, r²SCAN single point with band energies (21 atoms, 80 k-points, bands at 4 k-points): 22 s on 4 vCPUs (Intel Xeon).", "Our DFT code, r²SCAN DFPT Γ-point phonons, permittivity and Born charges with their ground state (21 atoms, 36 k-points, further k-points of its own for the field's response): 48 s on 16 vCPUs (AMD EPYC).", "pydefect, finite-size charge corrections, 17 runs: 2 to 4 s each on 4 vCPUs, summing to 44 s.", "Its runs, timed or not, include those on the perfect crystal, and the semilocal search for the defect's structures."]}}